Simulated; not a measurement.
{"material": "amorphous Bi₅₅Te₄₅ oxide", "nominal_atomic_percent": {"Bi": 20.18, "O": 63.3, "Te": 16.51}, "how_its_cells_were_made": "The learned potential PET-MAD-S 1.6 cooled 6 melts of about 99 atoms (starting temperature 3700 to 4300 K) at 82 to 96 K/ps, with its pressure corrected to DFT's, to 45% of their starting temperature, and then to 300 K in a few ps. VASP, in r²SCAN+rVV10 without spin, then relaxed each glass's atoms and volume at 0 K. Springs kept the hot anions from pairing. So fast a quench leaves more disorder than a real glass has, and the composition may really crystallise or unmix.", "cell": "Number 4 of 6. One cell's values scatter about the glass's.", "atoms_in_the_cell": {"Bi": 20, "O": 62, "Te": 16}, "structure": {"method": "A learned potential's quench, last relaxed in r²SCAN+rVV10 by our DFT code.", "cubic_cell_side_angstrom": 11.793, "positions_angstrom": {"Bi": [[0.37, 9.7, 3.63], [11.71, 1.51, 1.44], [7.38, 5.57, 1.65], [1.61, 1.05, 5.24], [8.91, 4.05, 4.32], [6.47, 7.06, 8.35], [3.68, 1.87, 2.37], [3.97, 3.23, 8.45], [2.75, 8.68, 10.6], [6.16, 7.48, 4.61], [8.4, 9.67, 6.77], [1.21, 3.76, 10.74], [3.35, 7.01, 2.1], [5.67, 0.65, 5.39], [1.12, 4.19, 3.37], [4.93, 4.3, 4.52], [2.85, 9.79, 6.54], [11.32, 6.57, 1.28], [1.79, 0.43, 9.43], [9.16, 5.42, 10.29]], "O": [[10.42, 0.31, 11.4], [1.93, 11.5, 7.25], [4.56, 0.67, 7.49], [2.91, 4.33, 6.22], [9.3, 11.76, 3.14], [5.8, 1.65, 0.5], [2.14, 10.91, 4.65], [9.15, 3.33, 6.65], [4.85, 5.41, 1.08], [7.37, 11.12, 10.99], [4.39, 10.99, 10.48], [6.27, 2.96, 6.5], [1.96, 2.73, 8.93], [3.21, 3.83, 2.94], [8.12, 7.14, 9.73], [7.22, 4.9, 8.32], [11.45, 5.23, 5.68], [9.98, 9.18, 4.29], [0.8, 5.57, 8.18], [1.4, 8.09, 8.8], [11.49, 11.67, 4.78], [0.41, 7.88, 5.1], [0.35, 3.73, 1.44], [7.2, 9.31, 8.83], [1.29, 10.41, 10.63], [6.9, 11.17, 6.99], [3.81, 9.4, 0.7], [4.35, 6.26, 3.83], [5.88, 2.3, 9.55], [2.94, 6.43, 11.3], [3.61, 5.47, 8.62], [10.55, 2.37, 4.15], [1.46, 6.14, 2.58], [7.53, 7.73, 6.65], [4.61, 10.34, 5.17], [1.5, 1.56, 2.98], [1.19, 8.33, 0.27], [3.78, 3.81, 10.69], [9.17, 6.18, 0.57], [6.23, 8.81, 11.32], [10.54, 6.12, 3.32], [9.54, 10.44, 9.27], [3.77, 1.46, 4.51], [7.52, 9.95, 4.72], [5.74, 2.9, 2.83], [11.1, 3.61, 9.52], [7.93, 7.64, 3.23], [11.56, 0.57, 8.75], [10.04, 5.55, 8.0], [0.56, 10.94, 1.48], [6.91, 4.24, 11.44], [5.38, 8.93, 2.91], [8.4, 3.81, 2.23], [6.09, 0.25, 3.07], [10.91, 8.63, 1.77], [11.03, 6.78, 10.29], [6.89, 5.34, 4.17], [4.54, 9.77, 7.99], [4.96, 6.21, 6.44], [2.75, 8.74, 3.56], [1.19, 1.77, 11.47], [7.84, 2.06, 4.3]], "Te": [[3.12, 6.06, 6.89], [11.56, 7.22, 8.53], [5.61, 11.25, 8.54], [9.77, 0.76, 4.76], [8.05, 9.39, 10.55], [10.64, 6.85, 5.08], [7.18, 1.68, 2.47], [4.57, 5.5, 11.03], [9.91, 0.48, 9.65], [8.49, 9.49, 3.16], [7.61, 3.14, 7.76], [11.69, 9.78, 0.14], [6.97, 2.37, 11.06], [3.99, 10.15, 3.31], [11.27, 4.15, 7.63], [5.36, 10.43, 0.21]]}}, "density": {"method": "The volume that VASP's r²SCAN+rVV10 gave after the learned potential's quench.", "known_error": "It was 4% from the measured density (root mean square) in 45 oxide glasses and dense films.", "g_per_cm3": 7.3}, "thermal_conductivity": {"method": "Calculated by the harmonic theory of Allen and Feldman, in r²SCAN+rVV10 without spin, by our plane-wave PAW DFT code. That relaxed the cell's atoms again at its volume, to 0.003 eV/Å, and found its force constants by perturbation theory, at 500 eV and Γ. They were interpolated to 4×4×4 wavevectors, with the long-ranged forces of the Born charges. A mode's diffusivity sums its couplings to the others by the heat flux, and we gave that sum's delta function a Gaussian's standard deviation of 0.8 meV, which is four spacings of the lower half of the modes. The modes have Bose–Einstein statistics, and the structure is frozen at every temperature. Anharmonicity, the long free paths of sound waves, any electrons' heat and a film's interfaces are left out.", "known_error": "It usually reads low, and it failed its check on films. For about 55 bulk oxide glasses at room temperature, it gave a median 0.8 of the measured value, and 0.65 to 1.1 for eight in ten. About a quarter of those were measured as diffusivities, which we multiplied by our own heat capacities. For 19 oxide and nitride films the median was 0.8 too, but that range was 0.5 to 1.6, and it predicted the changes between one laboratory's films no better than assuming none. In–Zn and In–Ga–Zn oxides read 0.45 to 0.75, and no oxide of Hf or Zr could be checked. Other temperatures are nearly unchecked, and the cold values can be much lower still, as Si₃N₄'s was at 100 K.", "at_300_k_w_per_m_k": 0.472, "along_x_y_and_z_at_300_k_w_per_m_k": [0.47, 0.464, 0.483], "by_temperature_w_per_m_k": {"100 K": 0.275, "150 K": 0.353, "200 K": 0.408, "250 K": 0.446, "300 K": 0.472, "400 K": 0.505, "500 K": 0.523, "600 K": 0.533}}, "dielectric_response": {"method": "Perturbation theory in r²SCAN+rVV10 by our DFT code, on a shifted 2×2×2 mesh, with the ions' part from the harmonic modes at Γ. One soft mode can dominate that part in a cell.", "known_error": "These weren't themselves checked against measurements. In 356 oxide cells both constants were a median 2% above those of a method in VASP, whose static constant erred by about 25% against measured oxides. That one was 1.6 to 1.8 times too high for five of nine films with much La or Zr, and only 0.4 to 0.6 of the four highest measured constants, those of Nb₂O₅, SrTa₂O₆, LaLuO₃ and a bismuth borate.", "electronic_dielectric_constant": 4.94, "static_dielectric_constant": 29.1, "mean_born_charges_e": {"Bi": 4.29, "O": -2.37, "Te": 3.83}}, "run_times": ["r²SCAN+rVV10 relaxation, perturbation theory with a field and Allen–Feldman sums in our DFT code (98 atoms): 810 s on 16 vCPUs (AMD EPYC)."]}